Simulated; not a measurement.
{"formula": "Fe2RhAu", "space_group": "I4/mmm", "property": "Mössbauer parameters", "of": {"nucleus": "197Au"}, "method": {"name": "r²SCAN", "program": "dft", "known_error": "Those of linear gold(I) were 11 to 38% too small, and those of square-planar gold(III) up to 1.9 mm/s off, most of all where the measured one is near zero. These runs use the DFT code's usual PAW data, as the ground state did."}, "notes": ["The hyperfine field rests on the calculated magnetic order, leaves out its orbital and dipolar parts, which can be as large, and isn't given as a value. It has hardly been tested at this nucleus, and may be several times off.", "Spin–orbit coupling is left out, which can move the gradients at and beside Au. In our tests it moved some heavy elements' by next to nothing, and Bi's in Bi₂Se₃ by over half.", "The gradients are those of the magnetic state, whose order, uneven filling of the orbitals or slight distortion can give a site a gradient or an asymmetry that the structure's symmetry forbids.", "The line was fitted to shifts from −1.47 to +2.45 mm/s, so one outside that range may be further off.", "The remaining notes are on the crystal's structure and ground state.", "r²SCAN puts the magnetic metals Cr, Fe and Co too low in energy beside many of their compounds, so one that has been made can seem unstable, most of all where that element is among its competing phases.", "The magnetic orders were compared without spin–orbit coupling, which is strong on Rh, and can change which is lowest.", "r²SCAN can give a metal moments that are too large, or that the real one lacks, and can choose the wrong order."], "structure": {"cell": {"a": 3.884, "c": 7.434}, "sites": [["Fe", "4d", 0, 0.5, 0.25], ["Rh", "2a", 0, 0, 0], ["Au", "2b", 0, 0, 0.5]], "relaxed_in": "r²SCAN", "starting_structure": "a calculated one from the Alexandria database"}, "values": {"sites": {"Au": {"isomer_shift_mm_per_s": null, "quadrupole_splitting_mm_per_s": 1.42, "Vzz_1e21_V_per_m2": 13.4, "asymmetry": 0, "Vzz_axis": "along c", "contact_hyperfine_field_T": null}}}, "ground_state": {"method": "r²SCAN", "program": "dft", "energy_above_hull_meV_per_atom": 94, "magnetic_order": "ferromagnetic"}, "notes_on_the_results": {"notes": ["The parameters are for atoms at rest. Velocities are for the γ ray of 77.3 keV. The splitting has the sign of eQVzz, for the ground level's tabulated quadrupole moment Q of +547 mb (Stone, IAEA, INDC(NDS)-0833, 2021).", "At Au the isomer shift comes out as +3.36 mm/s.", "At Au the calculation gives a contact hyperfine field of −137.3 T, counted as positive along the crystal's net spin moment.", "By Löwdin's projections in the DFT code, Au's d orbitals hold 9.61 electrons, and dxy + dx²−y² − (dxz + dyz)/2 − dz² is −0.01, with z along the axis of Vzz. These counts move charge from anions to cations, so they compare only between sites with like neighbours, and to about 0.03 electron. A positive imbalance makes Vzz more positive, but uneven p orbitals, which aren't counted, often outweigh it.", "The isomer shift is against a source in Pt, from the density at the nucleus by a straight line that is fitted to the measured shifts of 12 sites. It misses those by nearly a fifth of their range, so the shift isn't given as a value."]}, "run_times": {"this_property": ["r²SCAN single point with electric field gradients (4 atoms, 18,000 k-points, spin-polarised): 32 s on 16 vCPUs (Intel Xeon).", "r²SCAN single point with electric field gradients on a coarser k-mesh as a check (4 atoms, 6,615 k-points, spin-polarised): 3.9 min on 4 vCPUs (Intel Xeon).", "r²SCAN single point (4 atoms, 3,888 k-points, spin-polarised): 76 s on 4 vCPUs (AMD EPYC).", "Together these used 29 vCPU-minutes."]}}